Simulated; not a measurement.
{"formula": "Y2CoCdC", "space_group": "P4/mmm", "property": "magnetic ground state among collinear orders", "method": {"name": "r²SCAN", "program": "dft", "known_error": "On metals of V to Ni other than oxides and halides in our tests, it told rightly whether a magnet has a net moment or is an antiferromagnet in 82 of 96, made strong magnets' net moments 14% too large on average, and gave moments to 13 of 22 that have no magnetic order. Its competing phases and elements may have used any of our builds. Put on one zero, their energies agreed within 0.13 meV per atom in nine of ten, but about one magnetic run in fifty ended in another state."}, "notes": ["The moments are spins alone, and a site's is that within a sphere whose radius is about 0.4 of its atom's shortest bond.", "r²SCAN puts the magnetic metals Cr, Fe and Co too low in energy beside many of their compounds, so one that has been made can seem unstable, most of all where that element is among its competing phases.", "Plain r²SCAN's moments in the antiferromagnetic metals that we tested were about right where the measured ones are large, but 1 to 2 μB too high where those are about 2 μB or less. Plain r²SCAN also gives moments, small or large, to many metals that have no magnetic order."], "caution": "Some of these results are doubtful; see the notes after them.", "structure": {"cell": {"a": 5.078, "c": 3.683}, "sites": [["Y", "2e", 0, 0.5, 0.5], ["Co", "1a", 0, 0, 0], ["Cd", "1c", 0.5, 0.5, 0], ["C", "1b", 0, 0, 0.5]], "relaxed_in": "r²SCAN", "starting_structure": "a calculated one from the Open Quantum Materials Database"}, "values": {"magnetic_order": "antiferromagnetic", "kind_of_order_is_decided_in_this_method": true, "net_moment_μB_per_formula_unit": 0.0, "site_moments_μB": {"Co": [1.3, -1.3]}, "list_of_orders": [{"order": "spins opposed in all of the Co–Co pairs at 3.66 Å and 1/4 at 5.07 Å", "energy_meV_per_magnetic_atom": -75}, {"order": "the ground state's order (spins opposed in all of the Co–Co pairs at 3.66 Å and none at 5.07 Å)", "energy_meV_per_magnetic_atom": -73}, {"order": "spins opposed in all of the Co–Co pairs at 3.66 Å and half at 5.07 Å", "energy_meV_per_magnetic_atom": -69}, {"order": "spins opposed in all of the Co–Co pairs at 3.66 Å and all at 5.07 Å", "energy_meV_per_magnetic_atom": -36}, {"order": "parallel spins (0.7 μB on Co)", "energy_meV_per_magnetic_atom": 0}]}, "ground_state": {"method": "r²SCAN", "program": "dft", "energy_above_hull_meV_per_atom": 27}, "notes_on_the_results": {"notes": ["By their coarse meshes of k-points, the list's energies can be several meV off.", "Spins are opposed in all of the Co–Co pairs at 3.68 Å and in none at 5.08 Å. The spins form alternating (001) layers, 3.7 Å apart.", "This is the lowest state found from ten collinear starts. The list's distances and energies, per Co, are from rougher runs with fewer k-points, on the structure relaxed from parallel spins. With the two compared states relaxed and with the full k-points, this state lies 88 meV per Co below parallel spins. The order that is lowest in the list ends 5.7 meV per Co above this one. The list leaves out further states, from −29 up."]}}